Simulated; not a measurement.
{"formula": "NbIr", "space_group": "P4/mmm", "property": "the elastic constants, and the bulk, shear and Young's moduli", "method": {"name": "small strains, starting from the crystal as relaxed in vdW-DF2", "program": "VASP 6.6.1", "run_in": "vdW-DF2", "as_run": ["VASP strained the relaxed crystal, in vdW-DF2."], "in_general": "The cell is strained slightly along each independent direction, its atoms are relaxed, and the elastic constants are read from the stresses, in the ground state's own method and magnetic order. The moduli are Hill's means for a dense polycrystal at 0 K. They say how a perfect crystal gives at first, and nothing of when it yields or breaks. Our DFT code, VASP or ABINIT gives the forces and stresses, and our own scripts fit the constants to them. Outside our DFT code they also relax the atoms, and they correct VASP's stress for its cutoff."}, "notes": ["VASP strained the relaxed crystal, in vdW-DF2."], "structure": {"cell": {"a": 2.944, "c": 3.979}, "sites": [["Nb", "1a", 0, 0, 0], ["Ir", "1d", 0.5, 0.5, 0.5]], "relaxed_in": "vdW-DF2", "starting_structure": "a measured one from the Crystallography Open Database"}, "values": {"bulk_modulus_in_GPa": 216, "shear_modulus_in_GPa": 86, "Young's_modulus_in_GPa": 227}, "notes_on_the_results": {"notes": ["Elastic constants in GPa (atoms relaxed under strains of about 2%, x along a and y in the plane of a and b): C₁₁ = 360, C₁₂ = 119, C₁₃ = 157, C₃₃ = 364, C₄₄ = 105, C₆₆ = 38.9.", "A polycrystal, by Hill's mean: bulk modulus 216 GPa, shear modulus 85.9 GPa, Young's modulus 227 GPa, Poisson's ratio 0.32."]}, "run_times": {"this_calculation": ["The learned potential PET-OMat, finite-difference Hessian to precondition DFT's relaxation, 4 runs (2 atoms): 1 s each on 4 vCPUs (Intel Xeon), summing to 4 s.", "VASP, vdW-DF2 relaxation in a fixed cell for the elastic constants, 4 runs (2 atoms, 16,464 k-points, 1 step): 3.6 to 22 min each on 16 vCPUs, summing to 49 min.", "Together these used 13 vCPU-hours."]}}